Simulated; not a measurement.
{"material": "amorphous Zr₃₇La₃₆Hf₂₇ oxide", "nominal_atomic_percent": {"Hf": 9.57, "La": 12.77, "O": 64.54, "Zr": 13.12}, "how_its_cells_were_made": "The learned potential PET-MAD-S 1.6 cooled 6 melts of about 99 atoms (starting temperature 4200 to 4500 K) at 92 to 98 K/ps, with its pressure corrected to DFT's, to 45% of their starting temperature, and then to 300 K in a few ps. VASP, in r²SCAN+rVV10 without spin, then relaxed each glass's atoms and volume at 0 K. Springs kept the hot anions from pairing. So fast a quench leaves more disorder than a real glass has, and the composition may really crystallise or unmix.", "cell": "Number 1 of 6. One cell's values scatter about the glass's.", "atoms_in_the_cell": {"Hf": 10, "La": 12, "O": 64, "Zr": 13}, "structure": {"method": "A learned potential's quench, last relaxed in r²SCAN+rVV10 by our DFT code.", "cubic_cell_side_angstrom": 11.11, "positions_angstrom": {"Hf": [[4.41, 10.71, 4.1], [2.0, 9.42, 2.21], [7.54, 9.96, 4.58], [8.32, 7.56, 1.84], [9.42, 4.58, 7.3], [9.58, 5.24, 10.46], [1.34, 0.68, 10.75], [2.47, 1.67, 5.29], [7.59, 0.41, 7.52], [8.75, 7.75, 6.63]], "La": [[5.35, 7.38, 3.93], [5.98, 2.55, 4.74], [6.35, 4.41, 7.93], [0.43, 6.28, 4.46], [0.68, 7.62, 8.09], [3.55, 9.14, 10.25], [4.18, 1.31, 8.51], [9.6, 2.02, 5.12], [9.2, 1.64, 10.2], [6.79, 4.12, 1.22], [1.37, 3.98, 8.55], [6.92, 8.58, 9.28]], "O": [[1.91, 2.86, 2.04], [0.67, 9.9, 7.14], [9.13, 3.66, 0.73], [0.97, 10.85, 3.24], [2.71, 3.61, 4.87], [7.61, 11.05, 9.43], [8.03, 3.78, 6.01], [7.52, 0.77, 5.43], [3.32, 6.02, 4.04], [9.52, 5.93, 5.8], [3.46, 1.21, 3.42], [4.32, 1.07, 5.84], [8.59, 3.95, 9.13], [2.11, 6.05, 9.74], [7.07, 8.99, 2.66], [1.61, 5.87, 6.62], [5.53, 9.48, 5.26], [9.82, 8.97, 1.8], [10.76, 7.16, 10.87], [9.54, 6.52, 3.02], [1.23, 8.37, 3.78], [9.45, 1.07, 7.56], [6.95, 6.07, 2.79], [2.77, 10.12, 5.4], [6.31, 2.01, 7.71], [4.7, 3.42, 2.41], [8.59, 0.28, 1.03], [10.2, 4.16, 3.81], [10.85, 3.39, 6.84], [3.92, 9.22, 2.89], [5.69, 1.28, 0.83], [3.84, 4.58, 8.1], [5.03, 10.09, 8.17], [9.44, 8.38, 8.74], [10.59, 5.56, 8.63], [2.82, 8.36, 8.17], [5.61, 4.19, 10.25], [10.98, 1.53, 0.76], [6.22, 0.11, 3.29], [8.08, 6.18, 0.28], [10.62, 8.14, 5.88], [7.68, 7.82, 4.93], [2.9, 11.01, 0.95], [5.56, 9.64, 11.06], [5.02, 7.14, 9.77], [2.99, 2.13, 10.61], [0.58, 0.87, 5.61], [0.27, 4.48, 11.09], [1.08, 5.3, 2.36], [3.37, 5.38, 0.91], [2.27, 11.01, 9.14], [9.57, 10.4, 4.24], [5.37, 4.58, 5.72], [0.41, 2.03, 9.36], [4.42, 7.21, 6.19], [2.23, 8.01, 0.81], [8.05, 8.87, 0.11], [7.74, 6.39, 7.73], [10.16, 1.78, 2.99], [7.58, 3.48, 3.36], [0.56, 10.1, 0.71], [2.24, 1.94, 7.31], [10.72, 10.8, 9.67], [7.8, 9.61, 6.78]], "Zr": [[10.94, 3.34, 1.92], [4.1, 5.48, 10.08], [1.37, 6.2, 0.52], [2.99, 4.44, 2.78], [3.52, 5.38, 6.06], [3.96, 9.11, 6.77], [10.01, 9.12, 10.7], [8.43, 5.16, 4.12], [0.46, 9.83, 5.07], [3.8, 1.74, 1.34], [10.31, 11.03, 2.18], [0.46, 0.64, 7.79], [6.73, 10.62, 1.19]]}}, "density": {"method": "The volume that VASP's r²SCAN+rVV10 gave after the learned potential's quench.", "known_error": "It was 4% from the measured density (root mean square) in 45 oxide glasses and dense films.", "g_per_cm3": 6.86}, "thermal_conductivity": {"method": "Calculated by the harmonic theory of Allen and Feldman, in r²SCAN+rVV10 without spin, by our plane-wave PAW DFT code. That relaxed the cell's atoms again at its volume, to 0.003 eV/Å, and found its force constants by perturbation theory, at 500 eV and Γ. They were interpolated to 4×4×4 wavevectors, with the long-ranged forces of the Born charges. A mode's diffusivity sums its couplings to the others by the heat flux, and we gave that sum's delta function a Gaussian's standard deviation of 1 meV, which is four spacings of the lower half of the modes. The modes have Bose–Einstein statistics, and the structure is frozen at every temperature. Anharmonicity, the long free paths of sound waves, any electrons' heat and a film's interfaces are left out.", "known_error": "It usually reads low, and it failed its check on films. For about 55 bulk oxide glasses at room temperature, it gave a median 0.8 of the measured value, and 0.65 to 1.1 for eight in ten. About a quarter of those were measured as diffusivities, which we multiplied by our own heat capacities. For 19 oxide and nitride films the median was 0.8 too, but that range was 0.5 to 1.6, and it predicted the changes between one laboratory's films no better than assuming none. In–Zn and In–Ga–Zn oxides read 0.45 to 0.75, and no oxide of Hf or Zr could be checked. Other temperatures are nearly unchecked, and the cold values can be much lower still, as Si₃N₄'s was at 100 K.", "at_300_k_w_per_m_k": 0.812, "along_x_y_and_z_at_300_k_w_per_m_k": [0.801, 0.794, 0.842], "by_temperature_w_per_m_k": {"100 K": 0.418, "150 K": 0.574, "200 K": 0.684, "250 K": 0.76, "300 K": 0.812, "400 K": 0.875, "500 K": 0.909, "600 K": 0.929}}, "dielectric_response": {"method": "Perturbation theory in r²SCAN+rVV10 by our DFT code, on a shifted 2×2×2 mesh, with the ions' part from the harmonic modes at Γ. One soft mode can dominate that part in a cell.", "known_error": "These weren't themselves checked against measurements. In 356 oxide cells both constants were a median 2% above those of a method in VASP, whose static constant erred by about 25% against measured oxides. That one was 1.6 to 1.8 times too high for five of nine films with much La or Zr, and only 0.4 to 0.6 of the four highest measured constants, those of Nb₂O₅, SrTa₂O₆, LaLuO₃ and a bismuth borate.", "electronic_dielectric_constant": 4.42, "static_dielectric_constant": 21.3, "mean_born_charges_e": {"Hf": 4.79, "La": 4.26, "O": -2.57, "Zr": 5.02}}, "run_times": ["r²SCAN+rVV10 relaxation, perturbation theory with a field and Allen–Feldman sums in our DFT code (99 atoms): 767 s on 16 vCPUs (AMD EPYC)."]}